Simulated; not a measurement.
{"formula": "AlF3", "space_group": "P4/nmm", "property": "point defect", "of": {"defect": "O on F's site", "site": ["F", "2c", 0.25, 0.25, 0.8412]}, "method": {"name": "r²SCAN supercell at one k-point, searched from several starting structures in PBEsol, corrected for its size, and set against HSE06's band edges", "program": "VASP 6.6.1, with our DFT code for the band edges and the permittivity, and pydefect 0.10.1 for the correction", "known_error": "Twenty-four acceptors' levels were 0.26 eV from measured ones on average, and mostly too deep; formation energies were 0.5 eV off for Schottky and Frenkel pairs, nearly all in halides, and a like calculation of neutral oxygen vacancies was 0.8 eV off."}, "notes": ["Only the nearest neighbours are listed, so longer bonds may be left out.", "The remaining notes are on the crystal's structure and ground state.", "A real form can lie above another if it is made at high pressure or temperature. DFT can also misrank two forms, as r²SCAN puts rutile above anatase, and hcp Co above bcc.", "The gap of a halide in r²SCAN is typically 25 to 35% too narrow, by our tests."], "caution": "Some of these results are doubtful; see the notes after them.", "values": {"stable_charges": null, "transition_levels": null, "formation_energy_with_fermi_level_at_valence_band_top_eV": null, "formation_energy_with_fermi_level_in_mid_gap_eV": null}, "structure": {"origin_choice": 2, "cell": {"a": 10.2, "c": 7.188}, "sites": [["Al", "2c", 0.25, 0.25, 0.0907], ["Al", "2c", 0.25, 0.25, 0.5876], ["Al", "4d", 0, 0, 0], ["Al", "8i", 0.25, 0.5864, 0.6715], ["F", "2c", 0.25, 0.25, 0.3378], ["F", "2c", 0.25, 0.25, 0.8412], ["F", "4f", 0.75, 0.25, 0.2448], ["F", "8h", 0.1267, 0.8733, 0.5], ["F", "8i", 0.25, 0.0764, 0.5887], ["F", "8j", 0.1212, 0.1212, 0.0909], ["F", "16k", 0.0516, 0.6225, 0.1629]], "relaxed_in": "r²SCAN", "starting_structure": "a measured one from the Crystallography Open Database"}, "ground_state": {"method": "r²SCAN", "program": "our DFT code", "energy_above_hull_meV_per_atom": 23, "magnetic_order": "none"}, "notes_on_the_results": {"notes": ["Charges from +1 to −1 were calculated, in a supercell of 128 atoms whose images lie 12.5 Å apart. There, at one mean-value k-point, away from Γ, VASP relaxed ten defect structures with PBEsol, and then, with r²SCAN, the best at each charge that the defect held. A relaxation stops, often at its first step in the second functional, once it is predicted to gain under 4 meV more in the first or 8 meV in the second, and that gain is counted. One that runs out of steps may have up to 50 meV left. The size correction (after Kumagai and Oba) uses a static permittivity of 4.4 to 4.8 by axis. Of three sites it is on the one that is lowest at a charge of −1, by 0.23 and 0.34 eV in PBEsol. Its other charges were started only there, and on another site its levels may differ. Of the seven sites that F has, only three were calculated.", "The band edges are HSE06's, by our DFT code, 10.0 eV apart. Aligned by the mean electrostatic potential, HSE06's valence-band top lies 1.17 eV below r²SCAN's, and its conduction-band bottom 0.25 eV above r²SCAN's, whose gap is 8.61 eV with the supercell's settings. Unless it is said below, a deep level stays put while those edges move, so its depth changes by that edge's shift.", "The defect's levels aren't settled, since at a charge of +1 a run didn't finish or didn't settle.", "The study goes on without counting those runs of the defect, so none of the numbers below is settled. As the Fermi level rises through the gap, the defect's charge goes from +1 to 0, then −1. (+1/0) lies 0.15 eV above the valence-band top and 9.88 eV below the conduction-band bottom. (0/−1) lies 4.71 eV above the valence-band top and 5.32 eV below the conduction-band bottom. A missing state could only deepen the acceptor level.", "At a charge of −1, it has 2 Al at 1.70 Å, where F had 2 Al at 1.79 to 1.82 Å. At a charge of 0, with one unpaired electron and 88% of the atoms' spin on one O, it has 2 Al at 1.83 Å, where F had 2 Al at 1.79 to 1.82 Å. At a charge of +1, it has 2 Al at 1.84 to 1.88 Å, where F had 2 Al at 1.79 to 1.82 Å.", "Formation energy, not settled: 1.58 eV with the Fermi level in mid-gap (1.73 eV at the valence-band top and −3.43 eV at the conduction-band bottom), under the conditions of growth that favour the defect most, with chemical potentials, counted from the elements at 0 K, of −1.10 eV for O and −2.92 eV for F, in equilibrium with O₂ gas at 1000 K and 1 bar and solid Al₂O₃ from the Materials Project. Where the energy is below zero, the defect would form until it had moved the Fermi level.", "At a charge of 0 the defect can capture an electron from the conduction-band bottom, which frees 5.32 eV. Its luminescence isn't settled, since its levels aren't, so these numbers are only for information. The atoms then move, by 1.8 amu^½ Å in mass-weighted distance, and give 1.88 eV to phonons, so the emission peaks at 3.43 eV. Of that relaxation, 0.57 eV is the correction for the cell's size, mostly for the ions' polarisation beyond it. The motion and its forces are only those within the cell. By the forces that set off that motion, the phonons' mean energy is 72 meV, and so the Huang–Rhys factor is 26. That makes the band 0.87 eV wide at half its height in the cold, and 0.92 eV at 300 K. The two states' parabolas cross 1.6 eV up, which is the classical barrier to capture without light. Any error in HSE06's gap passes into these energies.", "At a charge of +1 at least one starting structure didn't settle, or rearranged the whole cell, and is left out. (+1/0) lies inside r²SCAN's own valence band, and is in the gap only if it really stays put while that edge moves to HSE06's.", "The remaining notes are on the crystal's structure and ground state.", "The crystal lies 23 meV per atom above another structure of this formula, a measured one (COD 1000467) in space group R-3c."]}, "run_times": {"this_property": ["Our DFT code, r²SCAN single point (64 atoms, 16 k-points): 34 s on 4 vCPUs (AMD EPYC).", "Our DFT code, HSE06 single point (64 atoms, 8 k-points): 1.8 min on 32 vCPUs (AMD EPYC).", "Our DFT code, r²SCAN single point with band energies (64 atoms, 36 k-points, bands at 4 k-points): 17 s on 16 vCPUs (AMD EPYC).", "Our DFT code, r²SCAN DFPT Γ-point phonons, permittivity and Born charges with their ground state (64 atoms, 16 k-points, further k-points of its own for the field's response): 3.8 min on 16 vCPUs (AMD EPYC).", "pydefect, finite-size charge corrections, 11 runs: 2 to 3 s each on 4 vCPUs (AMD EPYC), summing to 28 s.", "Its runs, timed or not, include those on the perfect crystal, and any on an element, but not those behind its hull of competing phases."]}}